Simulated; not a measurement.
{"formula": "LaAu2", "space_group": "P6/mmm", "property": "vacancy", "of": {"defect": "La vacancy", "charge": 0}, "method": {"name": "r²SCAN supercell, relaxed in a fixed cell", "program": "dft", "known_error": "In 25 pure metals the vacancy's energy was 0.3 eV from the measured one on average and up to 1.1 eV off; no alloy or metallic compound was checked, and of magnetic compounds only two oxides, whose O vacancies were 0.3 and 0.9 eV too high."}, "notes": ["It is in a supercell of 48 atoms that repeats every 9.5 Å.", "Its cell was run without spin, so no moment was looked for.", "In the compound the chemical potential of La is at most its element's, and wherever it is lower, the vacancy costs less by as much.", "The values leave out spin–orbit coupling."], "caution": "Some of these results are doubtful; see the notes after them.", "values": {"formation_energy_with_its_atom_put_in_its_element_eV": 3.56, "the_same_with_no_atom_moved_eV": 3.88, "element_as": "double hcp La (space group P6_3/mmc)", "change_of_net_moment_muB": null}, "structure": {"cell": {"a": 4.757, "c": 3.721}, "sites": [["La", "1a", 0, 0, 0], ["Au", "2d", "1/3", "2/3", 0.5]], "relaxed_in": "r²SCAN", "starting_structure": "a calculated one from the Materials Project"}, "ground_state": {"method": "r²SCAN", "program": "dft", "energy_above_hull_meV_per_atom": 0, "magnetic_order": "none"}, "notes_on_the_results": {"notes": ["The energy with no atom moved is rough, since it adds the gain by relaxing as found on the relaxation's coarser k-points.", "Relaxing moves the nearest atoms: 12 Au by between 0.15 Å inwards and 0.21 Å outwards; 2 La by 0.21 Å inwards. The distances that shorten by 0.4 Å or more, to under 3.6 Å, are 4 Au–Au from 3.72 to 3.16 Å and 4 Au–Au from 3.72 to 3.29 Å.", "The final run's finer k-points raised the vacancy's energy by 0.09 eV, which is included. A learned potential (PET-OMat) gave DFT its first guess. It also pushed the atoms around this vacancy to look for other minima, and the lowest that it reached in that way led DFT to the form that counts. Such a search can miss a still lower one. Also relaxed: the same site from its first guess, 0.01 eV higher (its largest move is La's 0.17 Å).", "The remaining notes are on the crystal's structure and ground state.", "The crystal's relaxation began in space group Imma with 6 atoms in the primitive cell, and ended within 0.03 Å of the higher symmetry of space group P6/mmm."]}, "run_times": {"this_property": ["The learned potential PET-OMat, relaxations of a supercell with a vacancy (47 atoms, 1 defect position): 40 s on 16 vCPUs (Intel Xeon).", "r²SCAN relaxation in a fixed cell, 3 runs (18 k-points, 4 steps): from 34 s to 2.9 min (both of those: 47 atoms) on 16 vCPUs, summing to 4.8 min.", "r²SCAN single point, 3 runs: from 11 s (3 atoms, 288 k-points) to 58 s (47 atoms, 18 k-points) on 4 vCPUs (Intel Xeon), summing to 93 s.", "r²SCAN single point, 3 runs (144 k-points): from 41 s (47 atoms) to 7.8 min (48 atoms) on 16 vCPUs, summing to 12 min.", "Together these used 4.6 vCPU-hours.", "Its runs, timed or not, include those on the perfect crystal, but not any shared ones behind its element's energy."]}}